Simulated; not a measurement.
{"formula": "Sc3Pd2Ag3", "space_group": "P-62m", "property": "relaxed structure and formation energy", "method": {"name": "r²SCAN", "program": "dft", "known_error": "On alloys and other crystals with few anions or none in our tests, it missed measured formation enthalpies by 0.05 eV per atom and volumes by 1.5% on average. Its competing phases and elements may have used any of our builds. Put on one zero, their energies agreed within 0.13 meV per atom in nine of ten, but about one magnetic run in fifty ended in another state."}, "notes": ["A learned potential took the relaxation's first steps, and DFT finished it. No distortion of lower symmetry was looked for, except any that an order of spins or orbitals brings, so the crystal may be unstable against one.", "The hull is built from a list of measured and predicted phases of these elements, in the same method. Most of those were relaxed by a learned potential and then loosely by DFT, which in a few left the potential's cell as it was.", "In our tests the cohesive energies of 22 transition metals missed by 0.4 eV per atom on average, and a compound carries its elements' errors in proportion.", "The states at the Fermi level are averaged over about 0.1 eV.", "The formation energy is relative to hcp Sc (ferromagnetic in r²SCAN, unlike the real metal; the moments lower that metal by about 40 meV per Sc atom), fcc Pd (ferromagnetic in r²SCAN, unlike the real metal; the moments lower that metal by about 10 meV per Pd atom) and fcc Ag.", "Our list of phases has no other structure of this formula, so none was compared."], "structure": {"cell": {"a": 7.266, "c": 3.282}, "sites": [["Sc", "3f", 0.4141, 0, 0], ["Pd", "2d", "1/3", "2/3", 0.5], ["Ag", "3g", 0.773, 0, 0.5]], "relaxed_in": "r²SCAN", "before_relaxation": {"source": "a calculated one from the Alexandria database", "space_group": "P-62m", "cell": {"a": 7.377, "c": 3.245}, "sites": [["Sc", "3f", 0.4133, 0, 0], ["Pd", "2d", "1/3", "2/3", 0.5], ["Ag", "3g", 0.7713, 0, 0.5]]}}, "values": {"formation_energy_eV_per_atom": -0.538, "energy_above_hull_meV_per_atom": 29, "cohesive_energy_eV_per_atom": 4.15, "band_gap_eV": 0.0, "states_at_fermi_level_per_eV_per_atom": 0.74, "unenhanced_sommerfeld_coefficient_mJ_per_K2_per_mol_of_atoms": 1.73, "density_g_per_cm3": 7.43, "volume_Å3_per_atom": 18.76, "magnetic_order": "none", "dimensions_of_bonding": 3, "is_polar": false, "nearest_neighbours_Å": {"Sc–Pd": 2.74, "Ag–Ag": 2.86}, "neighbours": {"Sc": "4 Pd at 2.74 Å, 6 Ag at 3.08 Å and 2 Sc at 3.28 Å", "Pd": "6 Sc at 2.74 Å and 3 Ag at 2.89 Å", "Ag": "4 Ag (2 at 2.86 and 2 at 3.28 Å), 2 Pd at 2.89 Å and 6 Sc at 3.08 Å"}, "shortest_distances_of_other_pairs_Å": {"Pd–Pd": 3.28}, "lowest_mixture_of_other_formulas": [{"formula": "ScPd", "space_group": "Pm-3m", "share_of_atoms": 0.5, "formation_energy_eV_per_atom": -0.908, "structure_is_from": "the Materials Project"}, {"formula": "ScAg4", "space_group": "I4/m", "share_of_atoms": 0.312, "formation_energy_eV_per_atom": -0.187, "structure_is_from": "the Materials Project"}, {"formula": "ScAg2", "space_group": "I4/mmm", "share_of_atoms": 0.188, "formation_energy_eV_per_atom": -0.292, "structure_is_from": "the Materials Project"}], "energy_above_that_mixture_meV_per_atom": 29}, "notes_on_the_results": {"notes": ["No lower state came from starting with parallel or opposed spins."]}, "run_times": {"relaxation_and_ground_state": ["The learned potential PET-MAD, first guess at the structure, which DFT may not use (8 atoms): 12 s on 4 vCPUs (AMD EPYC).", "r²SCAN single point, 12 runs: from 8 s (8 atoms, 300 k-points, light settings) to 39 s (16 atoms, 150 k-points, spin-polarised, light settings) on 4 vCPUs (AMD EPYC), summing to 3.5 min.", "r²SCAN single point, 7 runs (spin-polarised, light settings): from 12 s (8 atoms, 275 k-points) to 32 s (16 atoms, 150 k-points) on 16 vCPUs (AMD EPYC), summing to 2.6 min.", "r²SCAN relaxation (8 atoms, 275 k-points, 6 steps): 13 s on 4 vCPUs (AMD EPYC).", "r²SCAN relaxation (8 atoms, 735 k-points, 4 steps): 11 s on 16 vCPUs (AMD EPYC).", "r²SCAN single point with band energies (8 atoms, 432 k-points, bands at 144 k-points): 29 s on 4 vCPUs (AMD EPYC).", "Together these used 63 vCPU-minutes."]}}